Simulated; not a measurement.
{"material": "amorphous Al₀.₆Sc₀.₄O₁.₅ on 4H-SiC", "family": "amorphous insulators on GaN and silicon carbide", "design": {"channel": "4H-SiC", "host": "Al", "guest": "Sc", "share": 0.4, "nitrogen": 0}, "what": "one cell of amorphous Al₀.₆Sc₀.₄O₁.₅", "formula": "Al29Sc19O72", "method": "Quenched from the melt with the learned potential PET-MAD, which also gave the vibrations, and relaxed with its cell in r²SCAN (our DFT code). The gap with vibrations is from one snapshot, so its difference from the gap at rest is noisy. A gap is at Γ. It passes over one filled level for every 20 anions, and up to as many empty ones that are spread over fewer than ten atoms. Our DFT code is version 0.2.0, and VASP is version 6.6.1, in our patched build r10. PET-MAD gives forces in two ways, as the gradient of its energy and by a quicker direct prediction, which needn't agree with it. This cell was quenched with the gradient, and the glasses in the method's own check against measurements with the direct forces. The optical permittivity is from r²SCAN in VASP.", "check_against_measurements": {"summary": "Barriers for holes were compared with 18 photoemission values from three groups, mostly of simple oxides on GaN. A change of insulator within one group's values was 0.63 eV off, against 1.03 eV for predicting no change, but among the metal oxides alone it was hardly better than predicting no change. Barriers for electrons failed the same check (1.6 eV off, no better than no change), and oxynitrides, the interface's own dipole and the other properties are unchecked.", "properties": {"barrier for holes": {"bar": "missed, with an error in a change of 0.63 eV, where 0.5 was allowed and predicting no change gives 1.03", "least_change_taken_as_resolved": "0.65 eV"}}, "failed": {"barrier for electrons": "an error in a change of 1.63 eV, against a bar of 0.50 and 1.60 for predicting no change"}}, "known_limit": "Against 12 measured cases on GaN and SiC, ten of this method's conduction edges were within about 0.8 eV, as often high as low. MgO's was about 3 eV too low, and that of an oxide of Al and Ti 1.5 eV too high. So a change in the barrier for electrons between insulators was no better than predicting none.", "caveats": ["By our own rule, a cell is partly crystallised if its cations' strongest Bragg peak is over half a perfect crystal's. Glassy ones have 0.15 to 0.4 of it, and some lie between.", "The hybrid's gaps of these glasses can miss those of real films by about 2 eV either way. Silica's is 9.9 eV against a measured 8.9 (Afanas'ev and Stesmans, 2000), and MgO's barriers on GaN are 2.3 eV for holes and 0.1 for electrons, against a measured 1.2 and 2.8 (Supardan and colleagues, 2019)."], "quench_ps": 13.8, "partly_crystallised": false, "density_g_cm3": 3.205, "optical_permittivity_zz": 3.23, "gap_ev": {"r2scan": 4.41, "hse06": 5.537, "dielectric_dependent_pbe0": 6.864, "dielectric_dependent_pbe0_with_vibrations": 6.633}, "cations": {"Al": {"anions_around": 4.241, "median_bond_angstrom": 1.784}, "Sc": {"anions_around": 5.842, "median_bond_angstrom": 2.135}}, "largest_force_left_ev_angstrom": 0.059, "structure_from_learned_potential": {"lattice_angstrom": [[11.287, 0.0, 0.0], [0.0, 11.287, 0.0], [0.0, 0.0, 11.287]], "sites_fractional": [["O", 0.4603, 0.7184, 0.6304], ["O", 0.9574, 0.1433, 0.7581], ["O", 0.1078, 0.4031, 0.9664], ["O", 0.4173, 0.1624, 0.2204], ["O", 0.1199, 0.5761, 0.7884], ["Al", 0.6907, 0.978, 0.0285], ["Al", 0.9367, 0.6438, 0.4985], ["O", 0.3118, 0.6861, 0.8145], ["O", 0.4961, 0.2679, 0.614], ["Sc", 0.0977, 0.9501, 0.0822], ["O", 0.3352, 0.3446, 0.3676], ["O", 0.4512, 0.8296, 0.9046], ["Al", 0.5301, 0.5995, 0.7103], ["O", 0.2486, 0.5369, 0.2114], ["Al", 0.929, 0.3077, 0.1329], ["O", 0.0364, 0.9809, 0.906], ["Al", 0.0334, 0.5128, 0.6751], ["O", 0.4457, 0.9985, 0.5952], ["O", 0.1155, 0.0116, 0.6051], ["Al", 0.9046, 0.0183, 0.8295], ["Al", 0.6462, 0.0735, 0.7865], ["Sc", 0.3409, 0.3636, 0.5687], ["Al", 0.3419, 0.0349, 0.2747], ["Al", 0.7685, 0.3803, 0.9023], ["Al", 0.2262, 0.477, 0.0584], ["O", 0.1204, 0.8157, 0.2108], ["O", 0.7134, 0.0733, 0.6467], ["O", 0.6154, 0.3899, 0.9441], ["Al", 0.4135, 0.6625, 0.9402], ["O", 0.3877, 0.7186, 0.3102], ["Sc", 0.2525, 0.7187, 0.1612], ["O", 0.0251, 0.5068, 0.5197], ["O", 0.8398, 0.3067, 0.0112], ["Sc", 0.9631, 0.358, 0.4364], ["O", 0.276, 0.5268, 0.4819], ["Al", 0.7199, 0.7837, 0.3855], ["Sc", 0.1343, 0.7381, 0.8764], ["O", 0.8355, 0.2934, 0.5549], ["O", 0.0469, 0.2086, 0.1177], ["O", 0.834, 0.8751, 0.3306], ["Al", 0.1169, 0.3426, 0.8203], ["Al", 0.6092, 0.7894, 0.8642], ["Sc", 0.5266, 0.5853, 0.241], ["Sc", 0.3615, 0.9678, 0.9957], ["O", 0.7589, 0.0446, 0.8991], ["Sc", 0.1497, 0.0539, 0.7854], ["O", 0.4381, 0.6882, 0.095], ["O", 0.65, 0.2656, 0.1869], ["O", 0.9576, 0.4594, 0.1549], ["O", 0.9049, 0.9078, 0.7099], ["Al", 0.543, 0.9866, 0.4752], ["O", 0.7051, 0.8236, 0.9892], ["Sc", 0.3672, 0.8476, 0.7365], ["Al", 0.2802, 0.528, 0.7914], ["Sc", 0.4922, 0.8365, 0.2034], ["O", 0.6314, 0.7404, 0.2648], ["O", 0.3286, 0.0202, 0.7996], ["O", 0.7394, 0.04, 0.1629], ["O", 0.8357, 0.5188, 0.8801], ["O", 0.222, 0.8432, 0.9933], ["Al", 0.175, 0.2242, 0.0294], ["Al", 0.7379, 0.3546, 0.2924], ["O", 0.1726, 0.2092, 0.8712], ["Sc", 0.3973, 0.6535, 0.4714], ["O", 0.6432, 0.8694, 0.4922], ["O", 0.6961, 0.4872, 0.1923], ["O", 0.7407, 0.2926, 0.7729], ["O", 0.4199, 0.4831, 0.7136], ["O", 0.0078, 0.0148, 0.264], ["O", 0.9109, 0.9024, 0.0868], ["Sc", 0.011, 0.8267, 0.3409], ["O", 0.6393, 0.4963, 0.6644], ["O", 0.2283, 0.0778, 0.0568], ["O", 0.1011, 0.365, 0.3228], ["Al", 0.1771, 0.1193, 0.5157], ["Al", 0.8803, 0.2623, 0.6993], ["O", 0.8644, 0.6529, 0.1128], ["O", 0.5383, 0.5664, 0.4199], ["Al", 0.8728, 0.5621, 0.2398], ["O", 0.2688, 0.3246, 0.1064], ["O", 0.6265, 0.1063, 0.4152], ["O", 0.5487, 0.6384, 0.8615], ["O", 0.9203, 0.623, 0.6647], ["O", 0.8284, 0.4727, 0.3685], ["Al", 0.8429, 0.6487, 0.7939], ["Al", 0.3784, 0.3136, 0.2202], ["O", 0.7771, 0.6764, 0.4853], ["Sc", 0.9791, 0.5457, 0.0025], ["Al", 0.4101, 0.1217, 0.6876], ["Al", 0.6106, 0.388, 0.0989], ["Al", 0.0446, 0.8769, 0.6367], ["O", 0.6051, 0.9208, 0.7736], ["O", 0.4754, 0.4254, 0.1667], ["O", 0.7206, 0.7351, 0.758], ["Sc", 0.7326, 0.8823, 0.6486], ["Al", 0.2234, 0.4569, 0.3458], ["O", 0.0553, 0.2037, 0.4721], ["O", 0.333, 0.915, 0.1729], ["Al", 0.8655, 0.9768, 0.2176], ["O", 0.4727, 0.9663, 0.3363], ["O", 0.6465, 0.3501, 0.4188], ["O", 0.957, 0.658, 0.3368], ["O", 0.5207, 0.1633, 0.8043], ["O", 0.9383, 0.7228, 0.9024], ["Al", 0.8521, 0.7747, 0.0261], ["Sc", 0.5903, 0.1116, 0.2392], ["O", 0.3347, 0.5136, 0.945], ["O", 0.8758, 0.2675, 0.2783], ["O", 0.227, 0.0798, 0.3684], ["Sc", 0.6886, 0.5095, 0.4937], ["O", 0.1423, 0.6234, 0.0323], ["O", 0.9864, 0.3745, 0.7379], ["Sc", 0.6682, 0.2227, 0.5379], ["Sc", 0.5582, 0.3498, 0.768], ["Sc", 0.0799, 0.1778, 0.2972], ["O", 0.282, 0.1873, 0.6104], ["O", 0.2191, 0.3985, 0.7139], ["O", 0.5398, 0.985, 0.0782], ["O", 0.0195, 0.7847, 0.516], ["O", 0.164, 0.843, 0.7343]]}, "structure_after_r2scan": {"lattice_angstrom": [[11.261, -0.013, -0.069], [-0.013, 11.528, -0.044], [-0.069, -0.044, 11.131]], "sites_fractional": [["O", 0.4589, 0.7207, 0.634], ["O", 0.957, 0.1438, 0.7585], ["O", 0.1084, 0.4066, 0.9664], ["O", 0.4184, 0.1631, 0.2201], ["O", 0.1224, 0.5704, 0.7824], ["Al", 0.6875, 0.9775, 0.0258], ["Al", 0.9329, 0.6432, 0.4965], ["O", 0.3084, 0.6829, 0.8163], ["O", 0.507, 0.2911, 0.6044], ["Sc", 0.0997, 0.9468, 0.0869], ["O", 0.3384, 0.3437, 0.3684], ["O", 0.4479, 0.8273, 0.9033], ["Al", 0.5357, 0.6056, 0.7122], ["O", 0.2513, 0.5337, 0.2126], ["Al", 0.9372, 0.3126, 0.1324], ["O", 0.032, 0.9878, 0.9116], ["Al", 0.0257, 0.5131, 0.674], ["O", 0.446, 0.9975, 0.5948], ["O", 0.1178, 0.0099, 0.6075], ["Al", 0.9009, 0.0234, 0.8312], ["Al", 0.6421, 0.0756, 0.785], ["Sc", 0.3461, 0.3615, 0.5677], ["Al", 0.3433, 0.0373, 0.2734], ["Al", 0.7701, 0.3812, 0.8986], ["Al", 0.2282, 0.4752, 0.0579], ["O", 0.1246, 0.8153, 0.217], ["O", 0.7089, 0.0721, 0.6445], ["O", 0.6185, 0.3903, 0.9425], ["Al", 0.4128, 0.6621, 0.9416], ["O", 0.3835, 0.7195, 0.314], ["Sc", 0.2486, 0.7142, 0.1621], ["O", 0.0245, 0.5102, 0.5172], ["O", 0.8525, 0.314, 0.0043], ["Sc", 0.9667, 0.3595, 0.4364], ["O", 0.2763, 0.523, 0.4835], ["Al", 0.7182, 0.7839, 0.3856], ["Sc", 0.1314, 0.73, 0.8761], ["O", 0.8407, 0.2874, 0.5506], ["O", 0.0522, 0.2126, 0.12], ["O", 0.8314, 0.8749, 0.3313], ["Al", 0.1227, 0.344, 0.8208], ["Al", 0.606, 0.7922, 0.8646], ["Sc", 0.5201, 0.5873, 0.2396], ["Sc", 0.3602, 0.9632, 0.9959], ["O", 0.757, 0.0501, 0.9005], ["Sc", 0.1427, 0.0582, 0.7917], ["O", 0.4335, 0.6904, 0.0976], ["O", 0.6523, 0.2669, 0.1831], ["O", 0.9594, 0.4624, 0.1576], ["O", 0.9038, 0.9128, 0.7113], ["Al", 0.5462, 0.9903, 0.4764], ["O", 0.706, 0.8267, 0.9894], ["Sc", 0.3555, 0.8389, 0.7378], ["Al", 0.2836, 0.5257, 0.7897], ["Sc", 0.4875, 0.8362, 0.2099], ["O", 0.627, 0.7385, 0.2652], ["O", 0.3225, 0.0129, 0.8037], ["O", 0.7409, 0.0379, 0.1612], ["O", 0.834, 0.5181, 0.8744], ["O", 0.2166, 0.8403, 0.9926], ["Al", 0.1801, 0.2197, 0.0327], ["Al", 0.7421, 0.3547, 0.2914], ["O", 0.1728, 0.2106, 0.8731], ["Sc", 0.3934, 0.6505, 0.4749], ["O", 0.6441, 0.8725, 0.4916], ["O", 0.7003, 0.4862, 0.1925], ["O", 0.7424, 0.2957, 0.7663], ["O", 0.4248, 0.4917, 0.7121], ["O", 0.0079, 0.0151, 0.2635], ["O", 0.9154, 0.8927, 0.0929], ["Sc", 0.0064, 0.8216, 0.3393], ["O", 0.6448, 0.5049, 0.6665], ["O", 0.2286, 0.0754, 0.059], ["O", 0.1043, 0.3614, 0.3237], ["Al", 0.1803, 0.1172, 0.5189], ["Al", 0.8843, 0.2622, 0.6978], ["O", 0.8594, 0.6487, 0.1083], ["O", 0.533, 0.5653, 0.4192], ["Al", 0.8662, 0.5604, 0.2377], ["O", 0.2736, 0.324, 0.1039], ["O", 0.6261, 0.1087, 0.4136], ["O", 0.5501, 0.642, 0.8669], ["O", 0.9136, 0.6201, 0.6627], ["O", 0.8307, 0.4725, 0.3713], ["Al", 0.8345, 0.6471, 0.791], ["Al", 0.3829, 0.3125, 0.2206], ["O", 0.7728, 0.6748, 0.4812], ["Sc", 0.9761, 0.5423, 0.0017], ["Al", 0.4011, 0.1059, 0.6965], ["Al", 0.6115, 0.3895, 0.0988], ["Al", 0.0425, 0.8786, 0.6373], ["O", 0.6066, 0.9246, 0.7802], ["O", 0.4776, 0.4251, 0.1686], ["O", 0.7143, 0.7367, 0.7546], ["Sc", 0.7307, 0.8871, 0.6509], ["Al", 0.2256, 0.4529, 0.3462], ["O", 0.0608, 0.2043, 0.4765], ["O", 0.3312, 0.916, 0.1734], ["Al", 0.8655, 0.974, 0.2183], ["O", 0.4738, 0.9685, 0.336], ["O", 0.6499, 0.351, 0.4166], ["O", 0.9521, 0.6579, 0.334], ["O", 0.5165, 0.1646, 0.7947], ["O", 0.935, 0.7198, 0.8992], ["Al", 0.8515, 0.7717, 0.026], ["Sc", 0.5925, 0.114, 0.2352], ["O", 0.3365, 0.5157, 0.9468], ["O", 0.8795, 0.2714, 0.2766], ["O", 0.229, 0.081, 0.3689], ["Sc", 0.6861, 0.51, 0.4909], ["O", 0.1408, 0.6213, 0.0328], ["O", 0.9925, 0.3725, 0.7327], ["Sc", 0.6702, 0.2258, 0.5368], ["Sc", 0.5587, 0.3588, 0.7609], ["Sc", 0.08, 0.1757, 0.3001], ["O", 0.2886, 0.1838, 0.614], ["O", 0.2332, 0.3909, 0.7213], ["O", 0.5375, 0.9863, 0.0746], ["O", 0.0144, 0.7841, 0.5174], ["O", 0.1604, 0.8359, 0.7337]]}, "run_times": ["r²SCAN and HSE06 on the channel's crystal in our DFT code (8 atoms): 8 s on 16 vCPUs (Intel Xeon).", "melt and quench of the insulator on the channel with PET-MAD, 10 runs (285 atoms): 1,368 to 2,111 s each on 16 vCPUs (AMD EPYC).", "r²SCAN relaxation of the stack in our DFT code, 10 runs (381 atoms): 144 to 505 s each on 16 vCPUs (AMD EPYC, Intel Xeon).", "melt, quench and vibrations of the glass with PET-MAD, on its energy's gradient, 6 runs (120 atoms): 4,727 to 6,470 s each on 4 vCPUs (AMD EPYC).", "r²SCAN relaxation of the glass in our DFT code, 6 runs (120 atoms): 96 to 236 s each on 16 vCPUs (AMD EPYC, Intel Xeon).", "levels of the glass in our DFT code, once with HSE06 and twice with dielectric-dependent PBE0, 6 runs (120 atoms): 203 to 585 s each on 16 vCPUs (AMD EPYC, Intel Xeon)."]}